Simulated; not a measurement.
{"formula": "AgAu6Sn", "space_group": "P-6m2", "property": "relaxed structure and formation energy", "method": {"name": "r²SCAN", "program": "dft", "known_error": "On alloys and other crystals with few anions or none in our tests, it missed measured formation enthalpies by 0.05 eV per atom and volumes by 1.5% on average. Its competing phases and elements may have used any of our builds. Put on one zero, their energies agreed within 0.13 meV per atom in nine of ten, but about one magnetic run in fifty ended in another state."}, "notes": ["A learned potential took the relaxation's first steps, and DFT finished it. No distortion of lower symmetry was looked for, except any that an order of spins or orbitals brings, so the crystal may be unstable against one.", "The values with spin–orbit coupling rest on a further run, with no atom moved. All the others leave it out.", "The hull is built from a list of measured and predicted phases of these elements, in the same method. Most of those were relaxed by a learned potential and then loosely by DFT, which in a few left the potential's cell as it was.", "In our tests the cohesive energies of 22 transition metals missed by 0.4 eV per atom on average, and a compound carries its elements' errors in proportion.", "The states at the Fermi level are averaged over about 0.1 eV.", "A label such as Au1 counts that element's sites, in the structure's order.", "The formation energy is relative to fcc Ag, fcc Au and grey Sn.", "Our list of phases has no other structure of this formula, so none was compared.", "r²SCAN puts grey tin, the reference for Sn, about 0.1 eV per atom too far below white tin, the metal (against the real difference in Mehl et al., arXiv:2010.07168). So a metal's formation energy can be about 0.1 eV too high for each Sn atom, as our fit to measured intermetallics also finds, with a wide scatter. That changes its energy above the hull only where elemental Sn is a competing phase."], "values": {"formation_energy_eV_per_atom": -0.032, "energy_above_hull_meV_per_atom": 31, "cohesive_energy_eV_per_atom": 3.36, "band_gap_eV": 0.0, "states_at_fermi_level_per_eV_per_atom": 0.26, "unenhanced_sommerfeld_coefficient_mJ_per_K2_per_mol_of_atoms": 0.61, "density_g_per_cm3": 16.12, "volume_Å3_per_atom": 18.14, "magnetic_order": "none", "formation_energy_with_spin_orbit_eV_per_atom": -0.027, "band_gap_with_spin_orbit_eV": 0.0, "states_at_fermi_level_with_spin_orbit_per_eV_per_atom": 0.26, "dimensions_of_bonding": 3, "is_polar": false, "nearest_neighbours_Å": {"Au–Au": 2.89, "Ag–Au": 2.92, "Au–Sn": 2.92}, "neighbours": {"Ag": "12 Au (6 at 2.92 and 6 at 2.98 Å) [anticuboctahedron]", "Au1": "8 Au (2 at 2.89, 2 at 2.94 and 4 at 2.98 Å), 2 Ag at 2.92 Å and 2 Sn at 2.99 Å [anticuboctahedron]", "Au2": "8 Au (2 at 2.90, 2 at 2.94 and 4 at 2.98 Å), 2 Sn at 2.92 Å and 2 Ag at 2.98 Å [anticuboctahedron]", "Sn": "12 Au (6 at 2.92 and 6 at 2.99 Å) [anticuboctahedron]"}, "lowest_mixture_of_other_formulas": [{"formula": "AgAu8", "space_group": "I4/mmm", "share_of_atoms": 0.45, "formation_energy_eV_per_atom": -0.028, "structure_is_from": "Alexandria"}, {"formula": "AgAu3", "space_group": "Pm-3m", "share_of_atoms": 0.3, "formation_energy_eV_per_atom": -0.06, "structure_is_from": "the Materials Project"}, {"formula": "AuSn", "space_group": "P6_3/mmc", "share_of_atoms": 0.25, "formation_energy_eV_per_atom": -0.13, "structure_is_from": "the Materials Project"}], "energy_above_that_mixture_meV_per_atom": 31}, "structure": {"cell": {"a": 5.838, "c": 4.916}, "sites": [["Ag", "1a", 0, 0, 0], ["Au", "3j", 0.5015, 0.4985, 0], ["Au", "3k", 0.8342, 0.1658, 0.5], ["Sn", "1d", "1/3", "2/3", 0.5]], "relaxed_in": "r²SCAN", "before_relaxation": {"source": "a calculated one from the Alexandria database", "space_group": "P-6m2", "cell": {"a": 5.802, "c": 5.189}, "sites": [["Ag", "1a", 0, 0, 0], ["Au", "3j", 0.5009, 0.4991, 0], ["Au", "3k", 0.8336, 0.1664, 0.5], ["Sn", "1d", "1/3", "2/3", 0.5]]}}, "notes_on_the_results": {"notes": ["The relaxed crystal is itself among the listed phases, one from Alexandria.", "No lower state came from starting with parallel spins."]}, "run_times": {"relaxation_and_ground_state": ["The learned potential PET-MAD, first guess at the structure, which DFT may not use (8 atoms): 12 s on 4 vCPUs (AMD EPYC).", "r²SCAN single point, 5 runs (8 atoms): from 9 s (252 k-points, light settings) to 19 s (810 k-points) on 4 vCPUs (AMD EPYC), summing to 68 s.", "r²SCAN relaxation (8 atoms, 392 k-points, 5 steps): 21 s on 4 vCPUs (AMD EPYC).", "r²SCAN relaxation (8 atoms, 810 k-points, 6 steps): 15 s on 16 vCPUs (AMD EPYC).", "r²SCAN single point with band energies (8 atoms, 392 k-points, bands at 148 k-points): 32 s on 4 vCPUs (AMD EPYC).", "r²SCAN single point with density of states (8 atoms, 150 k-points, 1,200-point k-mesh for the density of states): 15 s on 4 vCPUs (AMD EPYC).", "r²SCAN+SOC single point with density of states (8 atoms, 150 k-points, 1,200-point k-mesh for the density of states): 22 s on 16 vCPUs (AMD EPYC).", "Together these used 20 vCPU-minutes."]}}